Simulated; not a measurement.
{"formula": "TlSn2(PO4)3", "space_group": "R-3c", "property": "refractive index and optical absorption", "method": {"name": "r²SCAN by independent particles, moved to HSE06's gap, without excitons, local fields, phonons or spin–orbit coupling", "program": "dft", "known_error": "In our tests on 54 crystals with direct gaps over 1.2 eV, it missed the refractive index measured below the gap by 3% on average, while Abbe numbers were about a quarter too high, and absorption near the edge was often only half the measured."}, "notes": ["If p, d or f levels of Tl form a band edge, spin–orbit coupling mixes them, which can brighten a weak or forbidden transition, though not one that parity forbids, and can shrink the spread between polarisations.", "The remaining notes are on the crystal's structure and ground state.", "The gap in r²SCAN is typically 20 to 30% too narrow, by our tests."], "caution": "The crystal's structure or ground state is in some doubt; see the notes after the results.", "values": {"refractive_index_at_long_wavelengths": 1.7, "electronic_permittivity": 2.88, "refractive_index_at_589_nm": 1.72, "refractive_index_at_589_nm_by_polarisation": {"across c": 1.71, "along c": 1.73}, "birefringence_at_long_wavelengths": 0.025, "birefringence_at_589_nm": 0.026, "abbe_number": 51, "onset_of_direct_absorption_at_1_per_μm_eV": 5.58, "onset_above_band_gap_eV": 0.54, "onset_of_direct_absorption_at_10_per_μm_eV": 6.49, "direct_absorption_at_589_nm_per_μm": 0, "efficiency_of_an_ideal_solar_cell_0.5_μm_thick_by_direct_absorption_percent": 0.0}, "structure": {"cell": {"a": 8.493, "c": 24.133}, "sites": [["Tl", "6b", 0, 0, 0], ["Sn", "12c", 0, 0, 0.1532], ["P", "18e", 0.2863, 0, 0.25], ["O", "36f", 0.0257, 0.1972, 0.8999], ["O", "36f", 0.0664, 0.2215, 0.2005]], "relaxed_in": "r²SCAN", "starting_structure": "a calculated one from the Materials Cloud three-dimensional crystals database, as copied in the data set Massive Atomic Diversity"}, "ground_state": {"method": "r²SCAN", "program": "dft", "energy_above_hull_meV_per_atom": 6, "magnetic_order": "none"}, "notes_on_the_results": {"notes": ["Every transition is moved up by 0.91 eV, which makes the least direct gap 5.05 eV, as in HSE06. That is also its band gap, to within 0.02 eV.", "The transition across r²SCAN's least direct gap, at Γ, is forbidden or nearly so: its Kane energy 2|p|²/m is under 0.01 eV. The first transition at that point whose mean Kane energy is 1 eV or more lies 1.71 eV higher.", "Direct absorption that is under 1 per μm, but can still matter in a thick piece, begins at the least direct gap of 5.05 eV.", "Some polarisation reaches 1 per μm at 5.47 eV, and at 5.67 eV all of them do, a spread of 0.21 eV. By axis, it is first reached at 5.67 eV across c and 5.47 eV along c.", "Up to 12 eV, the mean ε₂, smoothed, has peaks of 3.0 at 7.5 eV, 3.9 at 9.0 eV and 3.1 at 11.6 eV.", "The onsets share the error of HSE06's gap. In our tests on crystals other than halides to which it gave 4 to 6 eV, HSE06 missed 14 measured band gaps by 0.4 eV on average, nearly always too narrow, and 28 edges of absorption by as much, either way.", "The remaining notes are on the crystal's structure and ground state.", "The crystal lies 6 meV per atom above another structure of this formula, one built by analogy with a form of RbSn₂P₃O₁₂, in space group R-3."]}, "run_times": {"this_property": ["HSE06 single point with band energies (36 atoms, 16 k-points, bands at 3 k-points): 47 s on 16 vCPUs (AMD EPYC).", "r²SCAN single point with independent-particle optics, 2 runs (36 atoms, 50 k-points): 41 s (1 k-point for the optics, 62 empty bands) and 16 min (108 empty bands) on 4 vCPUs (AMD EPYC).", "Together these used 81 vCPU-minutes."]}}